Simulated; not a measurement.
{"formula": "Ga2S3", "space_group": "Imm2", "property": "point defect", "of": {"defect": "O on S's site", "site": ["S", "2a", 0, 0, 0.2434]}, "method": {"name": "HSE06 supercell at one k-point, with the atoms held where r²SCAN left them after a search in PBEsol, and corrected for its size", "program": "VASP 6.6.1, with our DFT code for the band gap and the permittivities, and pydefect 0.10.1 for the correction", "known_error": "This sort of defect wasn't checked systematically, but donors' levels deeper than 0.1 eV were 0.3 eV from measured ones on average, and anion vacancies' 0.5 eV; it binds localised holes less deeply than our study in r²SCAN, by up to 2 eV in the widest gaps."}, "notes": ["An electron that might trap itself beside it wasn't sought. Only the nearest neighbours are listed, so longer bonds may be left out.", "The remaining notes are on the crystal's structure and ground state.", "The gap in r²SCAN is typically 20 to 30% too narrow, by our tests."], "caution": "Some of these results are doubtful; see the notes after them.", "values": {"host_band_gap_eV": 2.58, "stable_charges": [1, 0], "transition_levels": [{"charges": "+1/0", "above_valence_band_eV": 0.14, "below_conduction_band_eV": 2.44}]}, "structure": {"cell": {"a": 3.677, "b": 11.139, "c": 5.365}, "sites": [["Ga", "4d", 0, 0.1592, 0], ["S", "2a", 0, 0, 0.2434], ["S", "4d", 0, 0.3337, 0.236]], "relaxed_in": "r²SCAN", "starting_structure": "a calculated one from the Alexandria database"}, "ground_state": {"method": "r²SCAN", "program": "our DFT code", "energy_above_hull_meV_per_atom": 0, "magnetic_order": "none"}, "notes_on_the_results": {"notes": ["Charges from +2 to −2 were calculated, in a supercell of 50 atoms whose images lie 11.1 Å apart. There, at one mean-value k-point, away from Γ, VASP relaxed 19 defect structures with PBEsol, and then, with r²SCAN, the best at each charge that the defect held. A relaxation stops, often at its first step in the second functional, once it is predicted to gain under 4 meV more in the first or 8 meV in the second, and that gain is counted. One that runs out of steps may have up to 50 meV left. The size correction (after Kumagai and Oba) uses a static permittivity of 7.8 to 11.1 by axis. Of two sites it is on the one that is lowest at a charge of 0, by 0.13 eV in PBEsol. Its other charges were started only there, and on another site its levels may differ.", "VASP then ran HSE06 on four of the defect's structures and on the perfect cell, with the atoms held. Those are the states that were stable in r²SCAN or might become so, and the hybrid hasn't tested any other charge. The valence-band top is the perfect cell's highest level, moved by r²SCAN's step from its k-point to the true top, and the gap of 2.6 eV is HSE06's by our DFT code.", "As the Fermi level rises through the gap, the defect's charge goes from +1 to 0. (+1/0) lies 0.14 eV above the valence-band top and 2.44 eV below the conduction-band bottom. No negative state was found to be stable in the gap (though the crossing (0/−2) lies only 0.04 eV inside the conduction band).", "Counting from the valence-band top, the study from r²SCAN's energies, in the same gap, has (+1/0) at 0.20 eV; (0/−2) at 2.56 eV. That study's energy at a charge of +1 isn't plain r²SCAN's, whose self-interaction tends to spread a carrier. The trapped hole's energy is taken from its orbital, as calculated in the same structure without that carrier.", "At a charge of 0, it has 2 Ga at 1.80 Å, where S had 2 Ga at 2.20 Å, and lies 0.6 Å off the site. At a charge of +1, with one unpaired electron and 82% of the atoms' spin on two S, it has 2 Ga at 1.79 Å, where S had 2 Ga at 2.20 Å, and lies 0.6 Å off the site.", "HSE06 often makes so wide a gap too narrow, by a few tenths of an eV or, in the widest, by over 2 eV, so levels may lie further from one edge or both than is given, and one just inside the true gap may be missed.", "Another form of this crystal is 3 meV per atom lower, so this one may be unstable to a distortion that this supercell can't hold."]}, "run_times": {"this_property": ["Our DFT code, r²SCAN single point (5 atoms, 72 k-points): 5 s on 4 vCPUs (AMD EPYC).", "Our DFT code, HSE06 single point with band energies (5 atoms, 72 k-points, bands at 2 k-points): 21 s on 16 vCPUs (AMD EPYC).", "Our DFT code, r²SCAN single point with band energies (5 atoms, 243 k-points, bands at 4 k-points): 7 s on 4 vCPUs (AMD EPYC).", "Our DFT code, r²SCAN DFPT Γ-point phonons, permittivity and Born charges with their ground state (5 atoms, 128 k-points, further k-points of its own for the field's response): 19 s on 16 vCPUs (AMD EPYC).", "pydefect, finite-size charge corrections, 26 runs: 2 to 4 s each on 4 vCPUs, summing to 72 s.", "Its runs, timed or not, include those on the perfect crystal, and the semilocal search for the defect's structures."]}}